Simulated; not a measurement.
{"material": "amorphous Nb₂Ti₂O₉ on InGaAs₂", "family": "amorphous insulators on silicon, germanium and other cubic channels", "design": {"channel": "InGaAs2", "host": "Ti", "guest": "Nb", "share": 0.5, "nitrogen": 0}, "what": "one periodic stack of amorphous Nb₂Ti₂O₉ and InGaAs₂(001), with two interfaces", "formula": "Ga24In24Nb22Ti22As40O111", "method": "A stack is periodic, with two abrupt interfaces on InGaAs₂(001), and has no native oxide, interlayer, hydrogen or fixed charge. Both of the channel's faces end in Ga and In. The insulator has just enough extra anions to take the electrons of the faces' cut bonds. The channel is an unstrained, ordered cell of eight atoms, and not a random alloy. The insulator was melted and quenched between the faces by the learned potential PET-MAD, with every mass set to 25 u, under restraints that keep the channel whole, its back bonds free of anions, the anions apart and the film unpolarised. Then r²SCAN relaxed it for up to about eight steps at one k-point, with the channel's inner planes held, and lined up the two sides by the potentials at their atoms. The insulator's edges are medians over 6 cells of the glass alone, which PET-MAD quenched and r²SCAN relaxed. They are from PBE0 with 1/ε∞ of exact exchange, in one snapshot of PET-MAD's zero-point and 300 K vibrations. The channel's edges are HSE06's at r²SCAN's lattice, with the valence edge raised as spin–orbit coupling raises r²SCAN's. The code is our DFT code, but for the channel's lattice and spin–orbit shift and the glass's ε∞, which are VASP's.", "check_against_measurements": {"summary": "This method failed its check, against internal photoemission from one group on 12 channels and photoemission from seven groups on silicon. Between channels, a change in the insulator's conduction edge over the channel's valence edge was 0.68 eV off (root mean square), where 0.5 was allowed and predicting no change gives 0.70. A change of insulator was 0.69 eV off for electrons, against 0.64, and 0.87 for holes, against 0.92. Without silica, both were about twice as far off as predicting no change. Against internal photoemission, the conduction edges of insulators other than silica lay 0.5 eV too low on silicon, on average, and 0.5 eV too high on germanium. Barriers for holes were 0.7 eV too high on average, and Al₂O₃'s and HfO₂'s on silicon 0.9 to 2.3 eV too high. Nine of the alloy channels weren't compared, SiGe among them. The channel's gap, which the barrier for electrons subtracts, is unchecked, as are the density, the permittivity and the bonds.", "properties": {}}, "caveats": ["The potential feels no long-range field, and it sets where the ions near the interface end up, and so the interface's dipole. Melting eight pairs again in r²SCAN moved their mean barriers by up to 0.7 eV, and the standard errors leave that out.", "A stack has a gap if r²SCAN gives it over 0.3 eV at its one k-point. The others are averaged in, and the mean is unsound if they are the majority.", "By our own rule, a cell is partly crystallised if its cations' strongest Bragg peak is over half a perfect crystal's. Glassy ones have 0.15 to 0.4 of it, and some lie between.", "The hybrid's gaps of these glasses can miss those of real films by about 2 eV either way. Silica's is 9.9 eV against a measured 8.9 (Afanas'ev and Stesmans, 2000)."], "this_stack": {"electron_barrier_ev": 1.517, "hole_barrier_ev": 3.123, "r2scan_gap_at_one_k_point_ev": 1.355}, "mean_of_all_stacks": {"electron_barrier_ev": 1.49, "hole_barrier_ev": 3.151, "percent_with_a_gap": 100.0}, "partly_crystallised": false, "strongest_bragg_peak_of_the_cations": 0.299, "mean_atom_of_the_channel_faces": {"bonds_to_insulator_anions": 2.312, "bonds_to_insulator_cations": 0.25, "bonds_along_the_face": 0.0, "share_with_under_four_bonds": 0.0}, "largest_force_left_ev_angstrom": 0.182, "quench_ps": 14.4, "structure_from_learned_potential": {"lattice_angstrom": [[11.782, 0.0, 0.0], [0.0, 11.782, 0.0], [0.0, 0.0, 34.006]], "sites_fractional": [["Ga", 0.0228, 0.0228, 0.4308], ["In", 0.2628, 0.2345, 0.4451], ["Ga", 0.031, 0.5096, 0.4247], ["In", 0.249, 0.7341, 0.4309], ["Ga", 0.5104, 0.0198, 0.4348], ["In", 0.7154, 0.2297, 0.4353], ["Ga", 0.4937, 0.5072, 0.4219], ["In", 0.7156, 0.7082, 0.4354], ["As", 0.1294, 0.3584, 0.389], ["As", 0.389, 0.1333, 0.3906], ["As", 0.1181, 0.8745, 0.3919], ["As", 0.3846, 0.6353, 0.381], ["As", 0.616, 0.3736, 0.3871], ["As", 0.8846, 0.1354, 0.3929], ["As", 0.6145, 0.8701, 0.3943], ["As", 0.89, 0.6306, 0.3899], ["Ga", 0.0012, 0.253, 0.3466], ["In", 0.2544, 0.0041, 0.3481], ["Ga", 0.9999, 0.7522, 0.3459], ["In", 0.2467, 0.4946, 0.3454], ["Ga", 0.4989, 0.2525, 0.3452], ["In", 0.7537, 0.9993, 0.3497], ["Ga", 0.5073, 0.7582, 0.3443], ["In", 0.7558, 0.5026, 0.3464], ["As", 0.1151, 0.125, 0.3031], ["As", 0.385, 0.375, 0.3031], ["As", 0.1151, 0.625, 0.3031], ["As", 0.385, 0.875, 0.3031], ["As", 0.6151, 0.125, 0.3031], ["As", 0.885, 0.375, 0.3031], ["As", 0.6151, 0.625, 0.3031], ["As", 0.885, 0.875, 0.3031], ["Ga", 0.0, 0.0, 0.2598], ["In", 0.25, 0.25, 0.2598], ["Ga", 0.0, 0.5, 0.2598], ["In", 0.25, 0.75, 0.2598], ["Ga", 0.5, 0.0, 0.2598], ["In", 0.75, 0.25, 0.2598], ["Ga", 0.5, 0.5, 0.2598], ["In", 0.75, 0.75, 0.2598], ["As", 0.1151, 0.375, 0.2165], ["As", 0.385, 0.125, 0.2165], ["As", 0.1151, 0.875, 0.2165], ["As", 0.385, 0.625, 0.2165], ["As", 0.6151, 0.375, 0.2165], ["As", 0.885, 0.125, 0.2165], ["As", 0.6151, 0.875, 0.2165], ["As", 0.885, 0.625, 0.2165], ["Ga", 0.0, 0.25, 0.1732], ["In", 0.25, 0.0, 0.1732], ["Ga", 0.0, 0.75, 0.1732], ["In", 0.25, 0.5, 0.1732], ["Ga", 0.5, 0.25, 0.1732], ["In", 0.75, 0.0, 0.1732], ["Ga", 0.5, 0.75, 0.1732], ["In", 0.75, 0.5, 0.1732], ["As", 0.1151, 0.125, 0.1299], ["As", 0.385, 0.375, 0.1299], ["As", 0.1151, 0.625, 0.1299], ["As", 0.385, 0.875, 0.1299], ["As", 0.6151, 0.125, 0.1299], ["As", 0.885, 0.375, 0.1299], ["As", 0.6151, 0.625, 0.1299], ["As", 0.885, 0.875, 0.1299], ["Ga", 0.9934, 0.0068, 0.0875], ["In", 0.2452, 0.2546, 0.0845], ["Ga", 0.0018, 0.5037, 0.0856], ["In", 0.2434, 0.7568, 0.0861], ["Ga", 0.4902, 0.0104, 0.0868], ["In", 0.7382, 0.2606, 0.0863], ["Ga", 0.4931, 0.5046, 0.0877], ["In", 0.7445, 0.7579, 0.0872], ["As", 0.1217, 0.3927, 0.0382], ["As", 0.3693, 0.1218, 0.0406], ["As", 0.1183, 0.8972, 0.0453], ["As", 0.3673, 0.6166, 0.0433], ["As", 0.6028, 0.386, 0.0429], ["As", 0.8739, 0.1353, 0.0437], ["As", 0.6043, 0.8846, 0.046], ["As", 0.8892, 0.6373, 0.0441], ["Ga", 0.0045, 0.2543, 0.0045], ["In", 0.2209, 0.0188, 0.9889], ["Ga", 0.9948, 0.7811, 0.0052], ["In", 0.2809, 0.4854, 0.9857], ["Ga", 0.4714, 0.267, 0.0021], ["In", 0.7553, 0.9913, 0.0017], ["Ga", 0.4851, 0.7446, 0.0073], ["In", 0.725, 0.5408, 0.0071], ["O", 0.9123, 0.8272, 0.8933], ["O", 0.4674, 0.4359, 0.6016], ["O", 0.2515, 0.0216, 0.8329], ["Nb", 0.3979, 0.7929, 0.7626], ["O", 0.0515, 0.768, 0.9535], ["O", 0.1787, 0.3677, 0.4801], ["Ti", 0.3741, 0.8393, 0.6557], ["O", 0.6906, 0.9245, 0.9498], ["Nb", 0.6704, 0.8035, 0.7315], ["Nb", 0.89, 0.6942, 0.7918], ["Nb", 0.5726, 0.7953, 0.5752], ["O", 0.636, 0.6546, 0.7182], ["O", 0.8027, 0.3523, 0.8116], ["O", 0.1255, 0.1315, 0.8798], ["O", 0.1417, 0.7058, 0.8681], ["Ti", 0.0314, 0.371, 0.5069], ["O", 0.6834, 0.6982, 0.5829], ["O", 0.2473, 0.617, 0.948], ["O", 0.9639, 0.2962, 0.8832], ["Ti", 0.529, 0.3279, 0.6345], ["O", 0.8144, 0.4691, 0.6998], ["O", 0.3921, 0.8572, 0.7116], ["O", 0.5279, 0.1815, 0.6127], ["O", 0.3549, 0.2168, 0.8115], ["Nb", 0.4278, 0.0614, 0.6085], ["O", 0.559, 0.7924, 0.5161], ["Nb", 0.6363, 0.7805, 0.9433], ["O", 0.8363, 0.0634, 0.6085], ["O", 0.0042, 0.2236, 0.5049], ["Ti", 0.4816, 0.6661, 0.5029], ["O", 0.2761, 0.8081, 0.8001], ["O", 0.5513, 0.7875, 0.774], ["Nb", 0.3045, 0.2892, 0.7061], ["O", 0.7963, 0.6308, 0.4808], ["O", 0.6618, 0.448, 0.7499], ["O", 0.0904, 0.078, 0.6338], ["O", 0.6404, 0.5681, 0.6448], ["O", 0.4651, 0.6558, 0.5598], ["O", 0.2927, 0.1268, 0.5932], ["O", 0.8535, 0.5115, 0.6097], ["O", 0.8822, 0.8292, 0.6221], ["O", 0.5523, 0.1676, 0.7188], ["Ti", 0.0244, 0.1614, 0.9247], ["O", 0.5286, 0.1899, 0.9585], ["O", 0.6139, 0.6644, 0.9879], ["Nb", 0.2758, 0.3483, 0.8375], ["O", 0.5884, 0.3754, 0.6826], ["Nb", 0.9599, 0.1576, 0.6132], ["O", 0.9046, 0.9007, 0.9839], ["O", 0.3787, 0.3489, 0.9674], ["O", 0.1067, 0.9857, 0.9311], ["Ti", 0.093, 0.2527, 0.7491], ["O", 0.3511, 0.1724, 0.4962], ["O", 0.2915, 0.7136, 0.6653], ["Nb", 0.8491, 0.1581, 0.7063], ["O", 0.072, 0.6858, 0.658], ["O", 0.8087, 0.8038, 0.7599], ["Ti", 0.668, 0.5136, 0.6955], ["O", 0.5821, 0.2768, 0.7938], ["O", 0.9064, 0.5489, 0.9042], ["O", 0.1882, 0.5601, 0.7849], ["O", 0.9762, 0.1316, 0.733], ["Nb", 0.7678, 0.9257, 0.6377], ["O", 0.3358, 0.1445, 0.7277], ["O", 0.0136, 0.6328, 0.5803], ["O", 0.4259, 0.3722, 0.736], ["O", 0.9548, 0.4475, 0.4668], ["O", 0.4179, 0.9869, 0.7702], ["O", 0.1272, 0.2928, 0.8225], ["Ti", 0.1673, 0.8332, 0.8376], ["O", 0.0943, 0.1545, 0.9757], ["O", 0.6225, 0.1011, 0.4566], ["O", 0.2513, 0.8695, 0.8882], ["Nb", 0.7034, 0.511, 0.5984], ["O", 0.04, 0.7232, 0.8034], ["O", 0.9016, 0.4377, 0.5371], ["Nb", 0.1664, 0.0056, 0.5908], ["O", 0.4535, 0.9858, 0.5598], ["O", 0.6683, 0.7334, 0.8915], ["Ti", 0.2036, 0.7568, 0.935], ["Ti", 0.5726, 0.3105, 0.7419], ["O", 0.949, 0.2918, 0.9539], ["O", 0.9743, 0.9861, 0.4822], ["Nb", 0.2597, 0.0304, 0.8922], ["Nb", 0.0074, 0.4659, 0.5902], ["Ti", 0.2683, 0.495, 0.4787], ["O", 0.4147, 0.0801, 0.8836], ["O", 0.0883, 0.4667, 0.6364], ["O", 0.9935, 0.488, 0.8314], ["Nb", 0.435, 0.2148, 0.9147], ["O", 0.3709, 0.4486, 0.8083], ["O", 0.3507, 0.4949, 0.5246], ["Ti", 0.3089, 0.496, 0.7616], ["O", 0.0521, 0.938, 0.8323], ["Nb", 0.831, 0.6931, 0.8964], ["Ti", 0.3799, 0.5313, 0.5754], ["Ti", 0.4801, 0.0351, 0.7188], ["Ti", 0.3136, 0.0953, 0.786], ["O", 0.7143, 0.1377, 0.8473], ["Nb", 0.8589, 0.4002, 0.9194], ["O", 0.4791, 0.7883, 0.6217], ["O", 0.1422, 0.1036, 0.4565], ["O", 0.7303, 0.3654, 0.4741], ["O", 0.0354, 0.0815, 0.5638], ["O", 0.7591, 0.2612, 0.7343], ["O", 0.4824, 0.798, 0.9556], ["Ti", 0.0665, 0.0791, 0.507], ["O", 0.9085, 0.0661, 0.9244], ["O", 0.5651, 0.6015, 0.4602], ["O", 0.1573, 0.5851, 0.4496], ["O", 0.7922, 0.7033, 0.9499], ["O", 0.4566, 0.0031, 0.6617], ["O", 0.778, 0.4396, 0.9626], ["O", 0.2081, 0.0028, 0.5309], ["O", 0.3445, 0.6829, 0.4807], ["Ti", 0.1204, 0.579, 0.8328], ["O", 0.6706, 0.3609, 0.6085], ["O", 0.1546, 0.1174, 0.7754], ["O", 0.3119, 0.2998, 0.8884], ["O", 0.9689, 0.2996, 0.591], ["Nb", 0.9574, 0.3295, 0.8276], ["O", 0.4089, 0.9576, 0.471], ["O", 0.2638, 0.8499, 0.9693], ["O", 0.8732, 0.5623, 0.766], ["O", 0.9718, 0.3463, 0.7626], ["O", 0.6077, 0.9514, 0.7272], ["O", 0.1116, 0.4375, 0.5491], ["O", 0.2072, 0.4829, 0.8599], ["O", 0.266, 0.567, 0.6076], ["O", 0.7436, 0.3661, 0.8865], ["O", 0.145, 0.2565, 0.6986], ["O", 0.8144, 0.6739, 0.8383], ["Nb", 0.1999, 0.5807, 0.6584], ["O", 0.1031, 0.8593, 0.5923], ["Ti", 0.8196, 0.4143, 0.7502], ["O", 0.5387, 0.2784, 0.8803], ["O", 0.7908, 0.0266, 0.6829], ["O", 0.7091, 0.8256, 0.6757], ["O", 0.293, 0.9296, 0.6211], ["O", 0.3699, 0.4367, 0.4457], ["Ti", 0.0146, 0.7479, 0.6134], ["Nb", 0.6658, 0.2746, 0.842], ["O", 0.2555, 0.4906, 0.6986], ["O", 0.3801, 0.2929, 0.6584], ["O", 0.676, 0.5098, 0.5408], ["O", 0.2225, 0.3481, 0.7572], ["Nb", 0.788, 0.4851, 0.5016], ["O", 0.9059, 0.2277, 0.6617], ["O", 0.6494, 0.9256, 0.6], ["Ti", 0.3607, 0.0342, 0.5134], ["Ti", 0.0841, 0.0883, 0.8254], ["Ti", 0.9676, 0.9187, 0.9339], ["O", 0.3777, 0.641, 0.7513], ["O", 0.9552, 0.1628, 0.8176], ["O", 0.297, 0.1078, 0.9403]]}, "structure_after_r2scan": {"lattice_angstrom": [[11.782, 0.0, 0.0], [0.0, 11.782, 0.0], [0.0, 0.0, 34.006]], "sites_fractional": [["Ga", 0.0242, 0.0132, 0.4299], ["In", 0.2648, 0.2226, 0.4439], ["Ga", 0.0319, 0.5013, 0.4258], ["In", 0.2521, 0.728, 0.4322], ["Ga", 0.5129, 0.007, 0.4321], ["In", 0.7146, 0.2167, 0.4338], ["Ga", 0.4934, 0.4993, 0.4182], ["In", 0.7107, 0.6909, 0.4396], ["As", 0.1277, 0.3501, 0.3896], ["As", 0.3917, 0.1264, 0.3894], ["As", 0.1192, 0.8656, 0.3918], ["As", 0.3835, 0.6336, 0.3804], ["As", 0.6186, 0.3661, 0.3864], ["As", 0.8868, 0.1292, 0.3928], ["As", 0.6191, 0.8575, 0.3948], ["As", 0.889, 0.627, 0.3929], ["Ga", 0.9992, 0.2501, 0.3461], ["In", 0.252, 0.0005, 0.3481], ["Ga", 0.9971, 0.7478, 0.3464], ["In", 0.2431, 0.4905, 0.3459], ["Ga", 0.4975, 0.2498, 0.3445], ["In", 0.7524, 0.9953, 0.35], ["Ga", 0.5069, 0.7567, 0.3441], ["In", 0.7564, 0.5021, 0.347], ["As", 0.1151, 0.125, 0.3031], ["As", 0.385, 0.375, 0.3031], ["As", 0.1151, 0.625, 0.3031], ["As", 0.385, 0.875, 0.3031], ["As", 0.6151, 0.125, 0.3031], ["As", 0.885, 0.375, 0.3031], ["As", 0.6151, 0.625, 0.3031], ["As", 0.885, 0.875, 0.3031], ["Ga", 0.0, 0.0, 0.2598], ["In", 0.25, 0.25, 0.2598], ["Ga", 0.0, 0.5, 0.2598], ["In", 0.25, 0.75, 0.2598], ["Ga", 0.5, 0.0, 0.2598], ["In", 0.75, 0.25, 0.2598], ["Ga", 0.5, 0.5, 0.2598], ["In", 0.75, 0.75, 0.2598], ["As", 0.1151, 0.375, 0.2165], ["As", 0.385, 0.125, 0.2165], ["As", 0.1151, 0.875, 0.2165], ["As", 0.385, 0.625, 0.2165], ["As", 0.6151, 0.375, 0.2165], ["As", 0.885, 0.125, 0.2165], ["As", 0.6151, 0.875, 0.2165], ["As", 0.885, 0.625, 0.2165], ["Ga", 0.0, 0.25, 0.1732], ["In", 0.25, 0.0, 0.1732], ["Ga", 0.0, 0.75, 0.1732], ["In", 0.25, 0.5, 0.1732], ["Ga", 0.5, 0.25, 0.1732], ["In", 0.75, 0.0, 0.1732], ["Ga", 0.5, 0.75, 0.1732], ["In", 0.75, 0.5, 0.1732], ["As", 0.1151, 0.125, 0.1299], ["As", 0.385, 0.375, 0.1299], ["As", 0.1151, 0.625, 0.1299], ["As", 0.385, 0.875, 0.1299], ["As", 0.6151, 0.125, 0.1299], ["As", 0.885, 0.375, 0.1299], ["As", 0.6151, 0.625, 0.1299], ["As", 0.885, 0.875, 0.1299], ["Ga", 0.9935, 0.0064, 0.0886], ["In", 0.2456, 0.2547, 0.085], ["Ga", 0.0002, 0.4999, 0.0867], ["In", 0.2493, 0.7515, 0.0872], ["Ga", 0.4945, 0.007, 0.0869], ["In", 0.7417, 0.2584, 0.0851], ["Ga", 0.4997, 0.5007, 0.0869], ["In", 0.7408, 0.7574, 0.0863], ["As", 0.1178, 0.3884, 0.0387], ["As", 0.3785, 0.1263, 0.0422], ["As", 0.1242, 0.8975, 0.0491], ["As", 0.3793, 0.621, 0.0451], ["As", 0.6121, 0.3879, 0.0406], ["As", 0.8771, 0.126, 0.0426], ["As", 0.5978, 0.8805, 0.0428], ["As", 0.8835, 0.6276, 0.0452], ["Ga", 0.0122, 0.2398, 0.0046], ["In", 0.2365, 0.0169, 0.9942], ["Ga", 0.0026, 0.7691, 0.0142], ["In", 0.2835, 0.4861, 0.9936], ["Ga", 0.4755, 0.2715, 0.0014], ["In", 0.7622, 0.9748, 0.0018], ["Ga", 0.4624, 0.7593, 0.9986], ["In", 0.7252, 0.5464, 0.9991], ["O", 0.9424, 0.7956, 0.9017], ["O", 0.4821, 0.3787, 0.5964], ["O", 0.2724, 0.9753, 0.8372], ["Nb", 0.4254, 0.7531, 0.7624], ["O", 0.0775, 0.7484, 0.9655], ["O", 0.1889, 0.3592, 0.48], ["Ti", 0.3955, 0.8026, 0.6535], ["O", 0.7077, 0.9055, 0.949], ["Nb", 0.6862, 0.7674, 0.728], ["Nb", 0.8968, 0.6549, 0.7882], ["Nb", 0.5988, 0.7439, 0.5757], ["O", 0.6555, 0.6149, 0.7169], ["O", 0.8195, 0.3028, 0.8092], ["O", 0.1419, 0.0887, 0.883], ["O", 0.1548, 0.6658, 0.8574], ["Ti", 0.047, 0.3524, 0.5092], ["O", 0.7118, 0.6489, 0.5836], ["O", 0.2678, 0.6165, 0.9523], ["O", 0.984, 0.2681, 0.8843], ["Ti", 0.5453, 0.2841, 0.6346], ["O", 0.8284, 0.4283, 0.6996], ["O", 0.4261, 0.8094, 0.7101], ["O", 0.5448, 0.1382, 0.6158], ["O", 0.3717, 0.1684, 0.8111], ["Nb", 0.4319, 0.0306, 0.6072], ["O", 0.565, 0.7531, 0.5196], ["Nb", 0.6429, 0.7677, 0.9392], ["O", 0.8451, 0.0278, 0.6087], ["O", 0.0216, 0.2047, 0.5065], ["Ti", 0.4773, 0.6293, 0.5048], ["O", 0.3062, 0.7668, 0.8008], ["O", 0.5774, 0.7471, 0.7739], ["Nb", 0.3228, 0.2413, 0.7079], ["O", 0.7924, 0.6091, 0.4845], ["O", 0.6742, 0.4021, 0.749], ["O", 0.099, 0.027, 0.633], ["O", 0.6477, 0.5188, 0.6437], ["O", 0.4882, 0.6077, 0.5634], ["O", 0.2956, 0.0976, 0.5964], ["O", 0.873, 0.4679, 0.6146], ["O", 0.9022, 0.7897, 0.624], ["O", 0.5645, 0.1249, 0.7139], ["Ti", 0.0375, 0.1541, 0.9236], ["O", 0.5294, 0.1871, 0.9585], ["O", 0.6025, 0.6674, 0.9849], ["Nb", 0.2932, 0.3111, 0.8321], ["O", 0.6026, 0.3325, 0.6828], ["Nb", 0.9733, 0.1155, 0.6129], ["O", 0.9155, 0.8814, 0.9866], ["O", 0.3752, 0.3547, 0.973], ["O", 0.153, 0.9341, 0.9398], ["Ti", 0.1111, 0.2096, 0.7538], ["O", 0.3515, 0.1583, 0.4952], ["O", 0.3104, 0.6781, 0.6645], ["Nb", 0.8696, 0.1099, 0.7076], ["O", 0.0957, 0.6478, 0.6584], ["O", 0.8269, 0.767, 0.7536], ["Ti", 0.682, 0.4717, 0.6955], ["O", 0.6018, 0.2201, 0.7909], ["O", 0.9096, 0.52, 0.9035], ["O", 0.2126, 0.5189, 0.7801], ["O", 0.9937, 0.0888, 0.7366], ["Nb", 0.7848, 0.8853, 0.6361], ["O", 0.3508, 0.0951, 0.7292], ["O", 0.0306, 0.5926, 0.5825], ["O", 0.4438, 0.3267, 0.736], ["O", 0.9666, 0.4392, 0.4705], ["O", 0.4357, 0.939, 0.7696], ["O", 0.1382, 0.2475, 0.8193], ["Ti", 0.207, 0.7998, 0.8408], ["O", 0.1088, 0.1484, 0.9732], ["O", 0.6191, 0.0917, 0.4559], ["O", 0.2731, 0.8258, 0.8936], ["Nb", 0.7245, 0.4631, 0.5996], ["O", 0.0471, 0.6636, 0.7897], ["O", 0.9204, 0.4102, 0.54], ["Nb", 0.1787, 0.966, 0.5889], ["O", 0.4609, 0.9795, 0.5562], ["O", 0.6915, 0.7214, 0.8883], ["Ti", 0.2305, 0.7586, 0.9479], ["Ti", 0.592, 0.2619, 0.7397], ["O", 0.9464, 0.2734, 0.9549], ["O", 0.9801, 0.9714, 0.4815], ["Nb", 0.2766, 0.9923, 0.8967], ["Nb", 0.0246, 0.4254, 0.5938], ["Ti", 0.2754, 0.4871, 0.4757], ["O", 0.4327, 0.0333, 0.8865], ["O", 0.1102, 0.4294, 0.6392], ["O", 0.006, 0.4458, 0.8288], ["Nb", 0.4502, 0.1786, 0.9114], ["O", 0.3951, 0.4077, 0.8071], ["O", 0.378, 0.4807, 0.519], ["Ti", 0.3367, 0.458, 0.7583], ["O", 0.0784, 0.8875, 0.8325], ["Nb", 0.8467, 0.6702, 0.897], ["Ti", 0.3993, 0.4839, 0.5734], ["Ti", 0.4938, 0.9913, 0.7171], ["Ti", 0.3303, 0.0449, 0.7877], ["O", 0.7381, 0.0894, 0.8452], ["Nb", 0.8575, 0.3737, 0.9198], ["O", 0.5022, 0.7495, 0.6221], ["O", 0.1485, 0.0871, 0.4554], ["O", 0.7464, 0.3494, 0.4723], ["O", 0.0461, 0.0473, 0.5633], ["O", 0.7733, 0.2158, 0.7324], ["O", 0.4891, 0.7953, 0.9438], ["Ti", 0.0781, 0.0577, 0.5062], ["O", 0.9475, 0.0358, 0.9259], ["O", 0.5604, 0.5845, 0.4601], ["O", 0.1605, 0.5764, 0.449], ["O", 0.7912, 0.6681, 0.9499], ["O", 0.4623, 0.9637, 0.6614], ["O", 0.7617, 0.4224, 0.9573], ["O", 0.219, 0.9777, 0.5298], ["O", 0.3429, 0.665, 0.4825], ["Ti", 0.1332, 0.5399, 0.8254], ["O", 0.6897, 0.3138, 0.6106], ["O", 0.1719, 0.067, 0.7782], ["O", 0.3343, 0.2645, 0.884], ["O", 0.9856, 0.2618, 0.5938], ["Nb", 0.9735, 0.289, 0.8281], ["O", 0.4117, 0.9417, 0.468], ["O", 0.3114, 0.8305, 0.9861], ["O", 0.8637, 0.5145, 0.7695], ["O", 0.9876, 0.3038, 0.7624], ["O", 0.6271, 0.9169, 0.7273], ["O", 0.1316, 0.4018, 0.5528], ["O", 0.2175, 0.4393, 0.8538], ["O", 0.2936, 0.5223, 0.6087], ["O", 0.7607, 0.3211, 0.8829], ["O", 0.1625, 0.2162, 0.7028], ["O", 0.846, 0.6588, 0.8394], ["Nb", 0.2243, 0.542, 0.6589], ["O", 0.1208, 0.8187, 0.5895], ["Ti", 0.8329, 0.3693, 0.7499], ["O", 0.5605, 0.2264, 0.8767], ["O", 0.8179, 0.9766, 0.6833], ["O", 0.7099, 0.7888, 0.6715], ["O", 0.3142, 0.8904, 0.6156], ["O", 0.3677, 0.4274, 0.4404], ["Ti", 0.0355, 0.7089, 0.6144], ["Nb", 0.6863, 0.2226, 0.839], ["O", 0.2799, 0.4528, 0.6998], ["O", 0.3936, 0.2514, 0.6597], ["O", 0.6976, 0.4618, 0.5432], ["O", 0.2465, 0.3035, 0.7604], ["Nb", 0.8077, 0.4607, 0.5019], ["O", 0.9294, 0.1793, 0.6637], ["O", 0.6714, 0.88, 0.5959], ["Ti", 0.3681, 0.0189, 0.5106], ["Ti", 0.0996, 0.0407, 0.828], ["Ti", 0.9975, 0.8886, 0.9406], ["O", 0.4071, 0.5987, 0.751], ["O", 0.9718, 0.1168, 0.8217], ["O", 0.3127, 0.0866, 0.9409]]}, "definitions": "The barrier for holes is the channel's valence edge less the insulator's, and that for electrons is the insulator's conduction edge less the channel's. By our own rule, the glass's valence edge passes over one filled level for every 20 anions, which in oxides usually puts it 0.2 to 0.7 eV under the highest, and with nitrogen can put it further. Its conduction edge passes over up to as many empty levels that are spread over fewer than ten atoms.", "run_times": ["r²SCAN and HSE06 on the channel's crystal in our DFT code (8 atoms): 279 s on 16 vCPUs (AMD EPYC).", "melt, quench and vibrations of the glass with PET-MAD, 6 runs (104 atoms): 1,582 to 1,771 s each on 4 vCPUs (AMD EPYC).", "r²SCAN relaxation of the glass in our DFT code, 6 runs (104 atoms): 267 to 966 s each on 16 vCPUs (AMD EPYC, Intel Xeon).", "levels of the glass in our DFT code, once with HSE06 and twice with dielectric-dependent PBE0, 6 runs (104 atoms): 393 to 732 s each on 16 vCPUs (AMD EPYC, Intel Xeon).", "melt and quench of the insulator on the channel with PET-MAD, 10 runs (243 atoms): 1,373 to 2,457 s each on 16 vCPUs (AMD EPYC).", "r²SCAN relaxation of the stack in our DFT code, 10 runs (243 atoms): 289 to 676 s each on 16 vCPUs (AMD EPYC, Intel Xeon)."]}